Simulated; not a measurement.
{"formula": "TiNi6Al", "space_group": "P4/mmm", "property": "magnetic ordering temperature, exchange couplings and magnons", "method": {"name": "r²SCAN linear response, with a classical Monte Carlo", "program": "The DFT code and UppASD 6.0.2"}, "notes": ["The spins are turned slightly, with all the electrons free to relax, and the energy is mapped on E = −Σ J e·e over pairs of unit vectors, so a positive J favours parallel spins.", "The Curie–Weiss temperature is much rougher than an ordering temperature, and can have the wrong sign where couplings compete.", "A coupling's neighbours are the number of such pairs that an atom of its first site has, on average.", "An element's sites are numbered as they come in the structure."], "caution": "Some of these results are doubtful; see the notes after them.", "values": {"curie_temperature_K": 34, "mean_field_temperature_K": 39, "curie_weiss_temperature_K": 39, "model_keeps_the_order": true, "magnon_bandwidth_meV": 237, "spin_wave_stiffness_meV_Å2": 633, "exchange_stiffness_pJ_per_m": 1.6, "mean_spins_with_what_they_induce_μB": {"Ni2": 0.18, "Ni3": 0.1}, "chief_couplings": [{"pair": "Ni2–Ni3", "distance_Å": 2.49, "neighbours": 8, "J_meV": 1.25}, {"pair": "Ni2–Ni3", "distance_Å": 4.34, "neighbours": 16, "J_meV": -0.07}, {"pair": "Ni2–Ni3", "distance_Å": 5.59, "neighbours": 8, "J_meV": 0.12}, {"pair": "Ni3–Ni3", "distance_Å": 2.52, "neighbours": 4, "J_meV": 0.47}, {"pair": "Ni3–Ni3", "distance_Å": 3.47, "neighbours": 1, "J_meV": 0.1}, {"pair": "Ni3–Ni3", "distance_Å": 3.56, "neighbours": 2, "J_meV": -0.06}, {"pair": "Ni3–Ni3", "distance_Å": 3.56, "neighbours": 1, "J_meV": 0.06}, {"pair": "Ni3–Ni3", "distance_Å": 3.56, "neighbours": 2, "J_meV": 0.0}, {"pair": "Ni3–Ni3", "distance_Å": 4.97, "neighbours": 2, "J_meV": 0.13}, {"pair": "Ni3–Ni3", "distance_Å": 4.97, "neighbours": 2, "J_meV": 0.06}, {"pair": "Ni3–Ni3", "distance_Å": 5.04, "neighbours": 6, "J_meV": 0.15}, {"pair": "Ni3–Ni3", "distance_Å": 5.04, "neighbours": 2, "J_meV": 0.02}, {"pair": "Ni2–Ni2", "distance_Å": 3.56, "neighbours": 4, "J_meV": 0.22}, {"pair": "Ni2–Ni2", "distance_Å": 5.04, "neighbours": 4, "J_meV": 0.17}]}, "structure": {"cell": {"a": 3.561, "c": 7.034}, "sites": [["Ti", "1a", 0, 0, 0], ["Ni", "1c", 0.5, 0.5, 0], ["Ni", "1d", 0.5, 0.5, 0.5], ["Ni", "4i", 0, 0.5, 0.253], ["Al", "1b", 0, 0, 0.5]], "relaxed_in": "r²SCAN", "starting_structure": "a calculated one from the Materials Project"}, "ground_state": {"method": "r²SCAN", "program": "dft", "energy_above_hull_meV_per_atom": 0, "magnetic_order": "ferromagnetic", "kind_of_order_is_decided_in_this_method": false}, "notes_on_the_results": {"notes": ["No d or f shell in it has a moment of over 0.25 μB, so the model takes the atoms with the largest moments for its spins. Such moments needn't act as rigid spins, so its temperatures may be far off.", "In this calculation it is a metal.", "All of one atom's couplings add up to: Ni2 +15.3, Ni3 +8.03 meV. The model fades them out between 12 and 24 Å, and each sum is of the faded ones, though the chief couplings are given whole. Couplings that aren't listed change these sums markedly.", "In the model this order is stable against every small turn, so no spiral, canting or other order lies lower.", "Moments this small change their size as they turn, which the model leaves out, so the temperatures may be wrong by a factor of two or more.", "The magnons are from linear spin-wave theory without anisotropy. The higher magnons would be broadened by the electrons' spin flips. The model holds these small moments at a fixed size, so its magnons may be far off.", "The response is on a k-mesh of 1,000 points, with a smearing of 0.1 eV.", "A metal's distant couplings converge slowly. In our test on 142 metals of up to 16 atoms, by the force theorem, a k-mesh 1.5 times as fine, with the couplings faded out by 36 Å, changed the mean-field temperature by a median 1%. It changed those stiffnesses and magnon speeds that we would give as values by a median 3%, and one in ten by over 14%, and it reversed the order's stability against small turns in 9 of the metals.", "The remaining notes are on the crystal's structure and ground state.", "The magnetic order is undecided, since the lowest states are too close to rank with confidence. DFT often gives a metal weak moments that the real one lacks, so this one's may not be real."]}, "run_times": {"this_property": ["r²SCAN single point (8 atoms, 192 k-points, spin-polarised, light settings): 7 s on 4 vCPUs (AMD EPYC).", "r²SCAN single point with exchange couplings (8 atoms, 1,000 k-points, spin-polarised): 6.3 min on 8 vCPUs (Intel Xeon).", "UppASD, classical Heisenberg Monte Carlo temperature scan with the model's ground state and spin waves (5 spins and 8,175 couplings per cell, supercells of some thousands of spins): 5.5 min on 4 vCPUs (AMD EPYC).", "Together these used 73 vCPU-minutes."]}}